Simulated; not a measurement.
{"formula": "Pa2IBr8", "space_group": "C2/m", "property": "effective masses", "method": {"name": "r²SCAN+rVV10 without spin–orbit coupling or phonons, as the bare bands' conductivity masses, averaged over each edge's carriers at 300 K", "program": "The DFT code and BoltzTraP2 26.3.1"}, "notes": ["A carrier's mass is the harmonic mean over directions.", "The distance to the next band is the least at one k-point, among the states within 0.1 eV of the edge.", "A density-of-states mass is that of one band with both spins which would hold as many carriers.", "The moments are held in their order, which a real crystal may have lost at 300 K. Another order, even of nearly the same energy, can halve or double a heavy mass.", "Values are capped at 50 mₑ. A heavier mass is only rough, and the interpolation's noise can make it far too light.", "In reality an actinide's 5f bands are much changed by spin–orbit coupling and by correlation, which are left out, so the figures for any edge that is made of them are only a rough guide.", "Coordinates of k are in the reciprocal axes of the conventional cell.", "The remaining notes are on the crystal's structure and ground state.", "Few compounds of Pa have been made, so a missing competing phase is likelier than usual.", "A partly filled 5f shell has several states in r²SCAN, and a calculation can end in one that is up to 0.1 eV per atom above the lowest, with another gap and another ranking of the magnetic orders.", "r²SCAN puts the filled 5f levels of protactinium too high and the empty ones too low, so the real gap may be much wider than r²SCAN's, as it was by 1.5 to 2 eV in our tests of three dioxides.", "r²SCAN+rVV10 can choose the wrong magnetic order, or give one to a crystal that really has none."], "caution": "Some of these results are doubtful; see the notes after them.", "values": {"electron_mass_mₑ": 3.8, "electron_masses_by_direction_mₑ": {"along c": 1.3, "normal to the bc plane": "over 50", "along b": "over 50"}, "electron_density_of_states_mass_mₑ": 5.3, "effective_density_of_conduction_states_at_300_K_per_cm3": 3.1e+20, "conduction_bottom_at": "zone-boundary point k = (0, 1, 0.5)", "distance_to_the_next_conduction_band_of_its_spin_eV": 0.18, "distance_to_the_conduction_bottom_of_the_other_spin_eV": 0.49, "hole_mass_mₑ": 25, "hole_masses_by_direction_mₑ": {"at 2° from c": 10, "at 2° from the normal to the bc plane": "over 50", "along b": "over 50"}, "hole_density_of_states_mass_mₑ": 10, "effective_density_of_valence_states_at_300_K_per_cm3": 8.1e+20, "valence_top_at": "zone-boundary point k = (0, 0, 0.5)", "distance_to_the_next_valence_band_of_its_spin_eV": 1.76, "distance_to_the_valence_top_of_the_other_spin_eV": 1.8}, "structure": {"cell": {"a": 7.856, "b": 12.035, "c": 9.558, "beta": 99.05}, "sites": [["Pa", "4i", 0.1316, 0, 0.711], ["I", "2a", 0, 0, 0], ["Br", "4i", 0.2191, 0, 0.4347], ["Br", "4i", 0.4653, 0, 0.812], ["Br", "8j", 0.119, 0.2212, 0.7076]], "relaxed_in": "r²SCAN+rVV10", "starting_structure": "a calculated one from the Alexandria database"}, "ground_state": {"method": "r²SCAN+rVV10", "program": "dft", "energy_above_hull_meV_per_atom": 80, "magnetic_order": "ferromagnetic", "kind_of_order_is_decided_in_this_method": false}, "notes_on_the_results": {"notes": ["Electrons, whose edge lies at the zone-boundary point k = (0, 1, 0.5): 1.28 mₑ along c, 75 normal to the bc plane and 200 along b, with a harmonic mean of 3.75. Their density-of-states mass, that of one band with both spins which would hold as many carriers as all their valleys do, is 5.31 mₑ. At the edge's own wavevector, the next band of its spin lies 0.28 eV higher. Among the states within 0.1 eV of the edge, that vertical distance falls to about 0.18 eV. The other spin's edge lies about 0.49 eV higher.", "The valence band comes within 0.02 eV of its top at the zone-boundary point k = (0, 1, 0.5) too.", "Holes, whose edge lies at the zone-boundary point k = (0, 0, 0.5): 10.2 mₑ at 2° from c, 50 at 2° from the normal to the bc plane and 24000 along b, with a harmonic mean of 25.4. Their band comes within 0.02 eV of that edge at the zone-boundary point k = (0, 1, 0.5), where the gap counts as direct. Their density-of-states mass, that of one band with both spins which would hold as many carriers as all their valleys do, is 10.2 mₑ. At the edge's own wavevector, the next band of its spin lies 1.81 eV lower. Among the states within 0.1 eV of the edge, that vertical distance falls to about 1.76 eV. The other spin's edge lies about 1.80 eV lower.", "The gap of these bands, 0.41 eV, is well under HSE06's, 0.82, so their edges may be other states than the real ones, or have other shapes.", "The remaining notes are on the crystal's structure and ground state.", "The crystal's relaxation moved far from the starting structure.", "The ground state's moments on protactinium are the spins alone, without the orbital moments that spin–orbit coupling brings. The real moments on protactinium, and their order, may be quite different, or they may vanish.", "The magnetic order is undecided, since the lowest states are too close to rank with confidence."], "on_the_method": {"known_error": "We have no test on magnets or on bands as narrow as its electrons' and holes', whose masses depend strongly on the functional, and whose real carriers often hop as small polarons."}}, "run_times": {"this_property": ["r²SCAN+rVV10 single point with band energies, 6 runs (11 atoms, 96 k-points, spin-polarised): from 15 s (bands at 1 k-point) to 86 s (bands at 283 k-points) on 16 vCPUs (Intel Xeon), summing to 5.3 min.", "BoltzTraP2, band interpolation and Boltzmann transport (11 atoms, 8 bands, 561 irreducible k-points): 4 s on 4 vCPUs (AMD EPYC).", "Together these used 86 vCPU-minutes."]}}